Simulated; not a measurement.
{"fragment": "Si", "formula": "Si", "covered_by": "C*, 15 in the cell, or 9.8 a nm²", "face": "NbSi₂(10-12)", "about": "Part of a network of reactions for the thermal atomic layer deposition of NbSi2 on itself. The slab was cut from the crystal at rev-vdW-DF2's lattice (a = 4.810, c = 6.607 Å), and is 7.6 Å thick, with its lowest 52% of atoms held and Si outermost. In rev-vdW-DF2 it had the lowest surface energy, by only 1 to 3%, of 24 endings of 6 low-index faces that aren't polar, each in its smallest cell, at chemical potentials midway between those of the film's equilibria with its two neighbouring solids. In rev-vdW-DF2's tests of this slab with Cl, CO and an adatom, a finer k-mesh than the energies' moved an energy of adsorption by up to 0.006 eV (0.5%), a wider cell (where the site was the same) by 0.01 eV (1.0%), and more held layers by 0.03 eV (2.5%), where the percentages are of those energies' mean size.", "method": "Plane-wave PAW DFT in our DFT code. rev-vdW-DF2 made the structures and vibrations, from starts that learned potentials proposed, and r²SCAN+rVV10, optB88-vdW and RPBE are single points on those structures. optB88-vdW is close kin to rev-vdW-DF2, so their agreement shows little. RPBE has no dispersion, so it binds large fragments too weakly, to the slab and to each other. A star marks what is adsorbed. Energies are electronic, with no zero-point energy unless they say so. PET-MAD ran with D3 dispersion. The slab is Nb27Si60, with its lowest 45 atoms held, in a cell of 1.53 nm² by 22.5 Å, with a dipole correction. Its k-mesh is 2×2 shifted for structures and 3×3 shifted for energies, which are extrapolated from a Gaussian smearing of 0.2 eV. Each energy had a search for lower electronic states. rev-vdW-DF2's also tested for a magnet, and the other methods have spin only where it found one. In a bond or a structure the slab's atoms are marked (s) and the layer's (l), and z is from the slab's highest atom under the layer alone. Atoms count as bonded within 1.22 times the sum of their covalent radii plus 0.1 Å, and hollows of different stacking aren't told apart. Wavenumbers are with the slab held still, so by the reduced mass the stretch of a bond to one of its atoms is too low, by up to about half where that atom is much the lighter. The layer is held still too, so the stretch of a heavy atom's bond to one of its light atoms can be several times too low. The layer's copies are spectators, and whatever the equation names is added to them. Every structure has that same count, which stay whole on the slab but are arranged anew, and its energy is taken against the layer alone, as its own search arranged it, which needn't be the lowest way. What is added can squeeze the spectators into the rest of a small cell, which can cost more than on a wide face at this coverage. Only a metal atom that is added, bare or in a complex, may bond to spectators, and not if one of its ligands is their like. Any other bond to one counts as another species, and so as another step. Whether such a layer would form, or last at a process's temperature, isn't tested here.", "the_layer_alone_in_rev-vdW-DF2": {"copies_by_their_bonds": {"C to 2 Nb and 1 Si": 4, "C to 1 Nb and 2 Si": 3, "C to 2 Nb and 3 Si": 3, "C to 1 Nb and 3 Si": 2, "C to 2 Nb and 2 Si": 1, "C to 1 Nb and 4 Si": 1, "C to 3 Nb and 2 Si": 1}, "copies_under_a_slab_atom": 10, "it_rebuilds_the_face": "It moves atoms of the slab by up to about 1.7 Å."}, "known_errors": ["Against 9 binding energies of H, O and small molecules on Ru, Rh and Ir, derived from measurements, the mean absolute error was 0.33 eV (29% of the mean size) in rev-vdW-DF2, 0.49 (43%) in r²SCAN+rVV10, 0.33 (29%) in optB88-vdW and 0.29 (25%) in RPBE. In rev-vdW-DF2, all of them were too strong. RPBE's error is mostly that of NH₃ and two alkanes, which it binds too weakly or not at all. In rev-vdW-DF2, 7 differences between them of over 0.2 eV (0.61 on average) were 25% off, and 100% had the right sign. So rev-vdW-DF2 missed our pass mark (0.2 eV and 25%, with differences under 50% off and 85% right in sign). Trends between faces are barely tested. No measured case had a halogen, a precursor or a large ligand, or was on Mo or a compound.", "No measured case had B, Si, P, a bare cluster or a C–C scission, and the error in an energy of formation grows with each atom.", "That check is of clean faces. Among spectators only two values were checked, water's binding among O on Ru and CO's barrier to burning among O on Rh (with 0.44 of a layer, against the measured 0.5), and the mean absolute error was 0.18 eV (20% of the mean size) in rev-vdW-DF2, 0.33 (37%) in r²SCAN+rVV10, 0.18 (21%) in optB88-vdW and 0.27 (30%) in RPBE. These are too few for a pass.", "A lower arrangement may exist. A fragment that is no step's reactant has seldom had such a start.", "Of 161 random states and tops on covered faces, a search twice as long from another seed found one lower by over 0.1 eV for 29 (18%), by 1.12 eV at most, and only a higher one for 25. It found one for 1 of the 2 that had none.", "In 14 random cases with no spin in the narrower cells, VASP's r²SCAN+rVV10 gave the saddles' heights over their two ends within 0.008 eV of this program's on average (1.0% of their mean size), and 0.04 eV at worst."], "search": "The learned potential PET-MAD relaxed 118 starts, and then 96 changes to the lowest. Some were set aside, as two spectators came within bonding distance (74 starts); it bonded to a spectator (29 starts). Another learned potential relaxed the lowest again. DFT relaxed 3 of the proposed structures.", "reaction": "SiH4(g) → Si* + 2 H2(g)", "its_energy_eV": {"covered": {"r²SCAN+rVV10": -0.17, "optB88-vdW": -0.17, "RPBE": -0.17, "signs": "agree"}, "clean": {"rev-vdW-DF2": -0.33, "r²SCAN+rVV10": -0.24, "optB88-vdW": -0.25, "RPBE": -0.14}}, "rise_from_the_clean_face_eV": {"r²SCAN+rVV10": 0.07, "optB88-vdW": 0.08, "RPBE": -0.03, "signs": "too near zero to tell"}, "in_rev-vdW-DF2": {"bonded": "Si to 1 Nb and 3 Si", "bonded_on_the_clean_face": "Si to 1 Nb and 3 Si", "bonds_to_the_slab_Å": {"Si1–Si(s)": [2.34, 2.45, 2.78], "Si1–Nb(s)": [2.92]}, "bader_charge_e": 0.07, "work_function_eV": {"the_layer_alone": 4.69, "with_it": 4.76}, "wavenumbers_cm-1": "162 200 292", "to_the_nearest_spectators_Å": ["Si1–C(l) 3.12", "Si1–C(l) 3.62", "Si1–C(l) 3.72"], "structure_Å": "Si1 0.00 0.00 1.02; Nb(s) -0.27 -0.23 -1.88; Si(s) 1.50 -1.35 -0.17; Si(s) 0.73 1.74 -0.54; Si(s) -1.42 -2.12 -0.08; C(l) 0.17 -2.36 -1.03; C(l) 2.57 1.75 -0.83; C(l) -2.55 -1.21 -1.40"}, "doubts": ["Some of these results are doubtful; see the notes after them."], "notes_on_the_results": {"doubts": ["Si*, with the layer, moves an atom of the slab by about 1.84 Å, so it doesn't simply lie on the face as that was cut.", "In rev-vdW-DF2 1 of 3 starts of Si* didn't stay as they were. The lowest of those moved an atom of the surface by 2.3 Å, 0.15 eV below the given state, which may be short-lived.", "The layer itself may not last. In rev-vdW-DF2 a structure of it in which one of the slab's atoms left its site lay 2.50 eV lower, and was set aside."]}, "run_times": ["a search for a fragment's layers with the learned potential PET-MAD (105 atoms): 4,104 s on 16 vCPUs (AMD EPYC).", "anneals by molecular dynamics, and relaxations with a learned potential, and not DFT (102 atoms): 123 s on one shared H100.", "relaxations with a learned potential, and not DFT, 2 runs (102 to 103 atoms): 1 to 2 s each on one shared H100.", "rev-vdW-DF2 relaxation of a slab in our DFT code, 6 runs (102 to 103 atoms): 97 to 409 s each on 16 vCPUs (AMD EPYC, Intel Xeon).", "rev-vdW-DF2 single point on a slab in our DFT code, with a search for lower electronic states, 5 runs (102 to 103 atoms): 28 to 465 s each on 16 vCPUs (AMD EPYC, Intel Xeon).", "a search for a fragment's poses with the learned potential PET-MAD (88 atoms): 60 s on 16 vCPUs (AMD EPYC).", "a search for a fragment's poses among spectators with the learned potential PET-MAD (103 atoms): 799 s on 16 vCPUs (Intel Xeon).", "r²SCAN+rVV10 single point on a slab in our DFT code, with a search for lower electronic states, 3 runs (102 to 103 atoms): 183 to 481 s each on 16 vCPUs (AMD EPYC, Intel Xeon).", "optB88-vdW single point on a slab in our DFT code, with a search for lower electronic states, 3 runs (102 to 103 atoms): 80 to 160 s each on 16 vCPUs (AMD EPYC, Intel Xeon).", "RPBE single point on a slab in our DFT code, with a search for lower electronic states, 3 runs (102 to 103 atoms): 49 to 53 s each on 16 vCPUs (AMD EPYC, Intel Xeon).", "rev-vdW-DF2 force constants of an adsorbate by finite differences in our DFT code (103 atoms): 98 s on 16 vCPUs (AMD EPYC)."]}